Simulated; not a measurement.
{"formula": "ScVIr2Sb2", "space_group": "Pmn2_1", "property": "Mössbauer parameters", "of": {"nucleus": "193Ir"}, "method": {"name": "r²SCAN", "program": "dft", "known_error": "These runs use's own PAW data, which differ from the ground state's."}, "notes": ["Spin–orbit coupling is left out, which can move the gradients at and beside Ir and Sb. In our tests it moved some heavy elements' by next to nothing, and Bi's in Bi₂Se₃ by over half."], "caution": "The crystal's structure or ground state is in some doubt; see the notes after the results.", "structure": {"cell": {"a": 4.385, "b": 8.698, "c": 6.157}, "sites": [["Sc", "2a", 0, 0.1258, 0], ["V", "2a", 0, 0.6212, 0.0227], ["Ir", "2a", 0, 0.3887, 0.2795], ["Ir", "2a", 0, 0.8547, 0.2392], ["Sb", "2a", 0, 0.1217, 0.4952], ["Sb", "2a", 0, 0.6285, 0.531]], "relaxed_in": "r²SCAN", "starting_structure": "a calculated one from the Open Quantum Materials Database"}, "values": {"sites": {"Ir1": {"isomer_shift_mm_per_s": 0.45, "quadrupole_splitting_mm_per_s": -1.25, "Vzz_1e21_V_per_m2": -8.05, "asymmetry": 0.25, "Vzz_axis": "along its bonds to Sb and Sc"}, "Ir2": {"isomer_shift_mm_per_s": 0.54, "quadrupole_splitting_mm_per_s": 2.89, "Vzz_1e21_V_per_m2": 18.4, "asymmetry": 0.33, "Vzz_axis": "towards a neighbouring V"}}, "mean_isomer_shift_mm_per_s": 0.49}, "ground_state": {"method": "r²SCAN", "program": "dft", "energy_above_hull_meV_per_atom": 0, "magnetic_order": "none"}, "notes_on_the_results": {"notes": ["The parameters are for atoms at rest. Velocities are for the γ ray of 73 keV. The splitting has the sign of eQVzz, for the ground level's tabulated quadrupole moment Q of +751 mb (Stone, IAEA, INDC(NDS)-0833, 2021). A site's number counts its element's sites in the structure's order.", "By Löwdin's projections in the DFT code, Ir1's d orbitals hold 8.16 electrons, and dxy + dx²−y² − (dxz + dyz)/2 − dz² is −0.09, with z along the axis of Vzz; Ir2's d orbitals hold 8.18 electrons, and dxy + dx²−y² − (dxz + dyz)/2 − dz² is +0.17, with z along the axis of Vzz. These counts move charge from anions to cations, so they compare only between sites with like neighbours, and to about 0.03 electron. A positive imbalance makes Vzz more positive, but uneven p orbitals, which aren't counted, often outweigh it.", "The isomer shift is against Ir metal, from the density at the nucleus by a straight line that is fitted to the measured shifts of 7 sites. So few sites make the known error itself unsure, and five of them are complex ions, which we calculated in salts of our own choice.", "The remaining notes are on the crystal's structure and ground state.", "In r²SCAN, a gap as narrow as this crystal's is often half the real one, or less."]}, "run_times": {"this_property": ["r²SCAN single point with electric field gradients (12 atoms, 180 k-points): 41 s on 4 vCPUs (Intel Xeon).", "r²SCAN single point (12 atoms, 180 k-points): 48 s on 4 vCPUs (AMD EPYC).", "Together these used 5.9 vCPU-minutes."]}}